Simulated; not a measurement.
{"formula": "Sr2Pd5Sb2", "space_group": "P4/mmm", "property": "electric field gradients and quadrupole couplings", "method": {"name": "r²SCAN", "program": "our DFT code", "known_error": "In our tests on 74 crystals, 83 quadrupole couplings of various elements lay typically 10% from the measured ones, and within 25% four times in five, though small ones can be far off."}, "notes": ["The gradients are for atoms at rest. Vzz is the tensor's principal value of largest size. A coupling is the size of eQVzz/h, for the isotope's tabulated quadrupole moment Q (Stone, IAEA, INDC(NDS)-0833, 2021). A site's number counts its element's sites in the structure's order.", "Spin–orbit coupling is left out, which can move the gradients at and beside Sb. In our tests it moved some heavy elements' by next to nothing, and Bi's in Bi₂Se₃ by over half."], "caution": "Some of these results are doubtful; see the notes after them.", "values": {"sites": {"Sr1": {"Vzz_1e21_V_per_m2": 2.96, "asymmetry": 0.0, "isotope": "87Sr", "quadrupole_coupling_size_MHz": 21.8, "highest_NQR_line_MHz": 3.64}, "Sr2": {"Vzz_1e21_V_per_m2": -2.88, "asymmetry": 0.0, "isotope": "87Sr", "quadrupole_coupling_size_MHz": 21.2, "highest_NQR_line_MHz": 3.54}, "Pd1": {"Vzz_1e21_V_per_m2": null}, "Pd2": {"Vzz_1e21_V_per_m2": -7.14, "asymmetry": 0.2, "isotope": "105Pd", "quadrupole_coupling_size_MHz": 114, "highest_NQR_line_MHz": 33.9}, "Sb": {"Vzz_1e21_V_per_m2": 19.1, "asymmetry": 0.0, "Vzz_axis": "along c (towards a neighbouring Pd)", "isotope": "121Sb", "quadrupole_coupling_size_MHz": 250, "highest_NQR_line_MHz": 75.1}}}, "structure": {"cell": {"a": 4.763, "c": 8.701}, "sites": [["Sr", "1a", 0, 0, 0], ["Sr", "1b", 0, 0, 0.5], ["Pd", "1c", 0.5, 0.5, 0], ["Pd", "4i", 0, 0.5, 0.2086], ["Sb", "2h", 0.5, 0.5, 0.3259]], "relaxed_in": "r²SCAN", "starting_structure": "a calculated one from the Alexandria database"}, "ground_state": {"method": "r²SCAN", "program": "our DFT code", "energy_above_hull_meV_per_atom": 100, "magnetic_order": "none"}, "notes_on_the_results": {"notes": ["In 10²¹ V/m², Vzz comes out as −0.17 (asymmetry 0.00) at Pd1. That isn't given as a value, since it changes much with the k-points.", "By Löwdin's projections, Sb's p orbital along the axis of Vzz holds 1.05 electrons, and the two across it 1.23 each on average. These counts move charge from anions to cations, so they compare only between sites with like neighbours, and to about 0.03 electron. In our tests an imbalance of under 0.2 electron followed the gradient poorly.", "The gradient at Pd2 is what is left of large parts that cancel. In our repeats of gradients over 0.3 × 10²¹ V/m² that passed our other checks, our DFT code's and VASP's sizes differed by over a quarter at 3 of 36 sites of Pd and 12 of 55 of Pt.", "At Sr1, Sr2 and Pd2, a coarser mesh of k-points may change the gradient by up to a quarter, or by 0.04 × 10²¹ V/m² where it is small."]}, "run_times": {"this_property": ["Our DFT code, r²SCAN single point with electric field gradients (9 atoms, 1,944 k-points): 15 s on 16 vCPUs (Intel Xeon).", "Our DFT code, r²SCAN single point with electric field gradients (9 atoms, 968 k-points): 51 s on 4 vCPUs (Intel Xeon).", "Our DFT code, r²SCAN single point (9 atoms, 432 k-points): 47 s on 4 vCPUs (Intel Xeon).", "Together these used 11 vCPU-minutes."]}}